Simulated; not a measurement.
{"formula": "Ca5In2Sn", "space_group": "I4/mcm", "property": "electric field gradients and quadrupole couplings", "method": {"name": "r²SCAN", "program": "dft", "known_error": "In our tests on 74 crystals, 83 quadrupole couplings of various elements lay typically 10% from the measured ones, and within 25% four times in five, though small ones can be far off."}, "notes": ["The gradients are for atoms at rest. Vzz is the tensor's principal value of largest size. A coupling is the size of eQVzz/h, for the isotope's tabulated quadrupole moment Q (Stone, IAEA, INDC(NDS)-0833, 2021). A site's number counts its element's sites in the structure's order.", "Spin–orbit coupling is left out, which can move the gradients at and beside In and Sn. In our tests it moved some heavy elements' by next to nothing, and Bi's in Bi₂Se₃ by over half."], "caution": "Some of these results are doubtful; see the notes after them.", "values": {"sites": {"Ca1": {"Vzz_1e21_V_per_m2": 2.02, "asymmetry": 0.0, "isotope": "43Ca", "quadrupole_coupling_size_MHz": 2.0, "highest_NQR_line_MHz": 0.428}, "Ca2": {"Vzz_1e21_V_per_m2": 1.17, "asymmetry": 0.4, "isotope": "43Ca", "quadrupole_coupling_size_MHz": 1.15, "highest_NQR_line_MHz": 0.242}, "In": {"Vzz_1e21_V_per_m2": 7.57, "asymmetry": 0.77, "Vzz_axis": "along c", "isotope": "115In", "quadrupole_coupling_size_MHz": 141, "highest_NQR_line_MHz": 22.4}, "Sn": {"Vzz_1e21_V_per_m2": -1.66, "asymmetry": 0.0}}}, "structure": {"cell": {"a": 8.369, "c": 14.826}, "sites": [["Ca", "4c", 0, 0, 0], ["Ca", "16l", 0.1763, 0.6763, 0.1431], ["In", "8h", 0.3802, 0.8802, 0], ["Sn", "4a", 0, 0, 0.25]], "relaxed_in": "r²SCAN", "starting_structure": "a calculated one from the Alexandria database"}, "ground_state": {"method": "r²SCAN", "program": "dft", "energy_above_hull_meV_per_atom": 55, "magnetic_order": "none"}, "notes_on_the_results": {"notes": ["By Löwdin's projections, In's p orbital along the axis of Vzz holds 0.97 electrons, and the two across it 0.93 each on average. These counts move charge from anions to cations, so they compare only between sites with like neighbours, and to about 0.03 electron. In our tests an imbalance of under 0.2 electron followed the gradient poorly.", "At Ca1, Ca2 and Sn, a coarser mesh of k-points may change the gradient by up to a quarter, or by 0.04 × 10²¹ V/m² where it is small."]}, "run_times": {"this_property": ["r²SCAN single point with electric field gradients, 2 runs (16 atoms): 8 s (200 k-points) and 20 s (432 k-points) on 16 vCPUs.", "r²SCAN single point (16 atoms, 200 k-points): 18 s on 16 vCPUs (AMD EPYC).", "Together these used 12 vCPU-minutes."]}}